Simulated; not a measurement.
{"formula": "EuPdZn", "space_group": "Pnma", "property": "plasma frequency and Fermi velocity", "method": {"name": "r²SCAN", "program": "The DFT code and BoltzTraP2 26.3.1", "known_error": "In our tests on 28 metals, its plasma frequencies missed the measured ones by 13% in the median and were mostly too high, most of all in the magnets Fe and FeSn, at 1.7 and 2.6 times the measured."}, "notes": ["BoltzTraP2 interpolated the bands from 959 irreducible k-points. The sums over the Fermi surface are at 300 K, without spin–orbit coupling. The plasma frequency is Drude's, unscreened. All electrons are taken to have one mean free path λ, which isn't calculated. Correlations that make electrons heavier are left out.", "These are the figures of the magnetic order that is given, and can change much with that order.", "The remaining notes are on the crystal's structure and ground state.", "r²SCAN puts Eu's filled 4f levels too high, which narrows the gap of a compound of divalent Eu or closes it, and its volume can be 5% too small.", "r²SCAN can choose the wrong magnetic order in a metal."], "caution": "The crystal's structure or ground state is in some doubt; see the notes after the results.", "structure": {"cell": {"a": 7.238, "b": 4.476, "c": 7.76}, "sites": [["Eu", "4c", 0.0123, 0.25, 0.1955], ["Pd", "4c", 0.296, 0.25, 0.9015], ["Zn", "4c", 0.1694, 0.25, 0.5787]], "relaxed_in": "r²SCAN", "starting_structure": "a calculated one from the Materials Project"}, "values": {"plasma_frequency_eV": 3.65, "rms_fermi_velocity_1e5_m_per_s": 4.44, "resistivity_times_mean_free_path_1e-16_ohm_m2": 18.4, "lowest_plasma_frequency_eV": 3.29, "highest_plasma_frequency_eV": 4.16, "resistivity_times_mean_free_path_along_best_axis_1e-16_ohm_m2": 14.5, "resistivity_times_mean_free_path_along_worst_axis_1e-16_ohm_m2": 22.4, "spin_polarisation_of_current_percent": -27}, "ground_state": {"method": "r²SCAN", "program": "dft", "energy_above_hull_meV_per_atom": 0, "magnetic_order": "ferromagnetic"}, "notes_on_the_results": {"notes": ["The plasma frequency is 4.16 eV along b, 3.43 along a and 3.29 along c, with a root mean square of 3.65.", "The resistivity times λ is 14.5 × 10⁻¹⁶ Ω m² along b, 20.3 along a and 22.4 along c, with a harmonic mean of 18.4.", "The mean plasma frequency is 2.20 eV for the majority spin and 2.90 eV for the minority spin, which add in squares. In these sums the two spins have 0.39 and 0.16 states per eV and atom, with root-mean-square velocities of 3.18 and 6.59 × 10⁵ m/s. With one relaxation time, the current's spin polarisation is 27%, in favour of the minority spin.", "The remaining notes are on the crystal's structure and ground state.", "Learned potentials relaxed some other structures of this formula and put them higher, and DFT didn't calculate them, so one may still be lower."]}, "run_times": {"this_property": ["r²SCAN single point with band energies, 10 runs (12 atoms, 384 k-points, spin-polarised): from 42 s (bands at 156 k-points) to 83 s (bands at 320 k-points) on 16 vCPUs (AMD EPYC), summing to 9.2 min.", "BoltzTraP2, band interpolation and Boltzmann transport, 4 runs (12 atoms): from 15 s (37 bands, 63 irreducible k-points) to 24 s (39 bands, 959 irreducible k-points) on 4 vCPUs (AMD EPYC), summing to 76 s.", "Together these used 2.5 vCPU-hours."]}}